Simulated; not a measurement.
{"material": "amorphous SiO₂/largely crystalline HfO₂ with an oxide layer of 75% Ta and 25% B", "family": "dipole layers between amorphous silica and largely crystalline hafnia", "design": {"dopant": "Ta", "codopant": "B", "share": 25}, "added_cations_1e14_per_cm2": {"B": 1.81, "Ta": 5.44}, "method": "Learned potentials made this structure. NEP89 quenched the two films, and PET-MAD relaxed them, and then, with every mass set to 25 u, melted the middle of the stack at 5000 K, held it at 3200 K for 4.5 ps, cooled it to 1400 K in 9 ps and then to 100 K, and relaxed it. r²SCAN at 500 eV (PAW, Γ point, dipole correction) then relaxed it for up to 12 steps, towards 0.12 eV/Å. Atoms tagged 0 stayed where the potentials put them, and those tagged 2 moved as one body. The undoped stacks' and crystalline oxides' values were calculated beforehand in the DFT code, with the same PAW files. A threshold shift is the vacuum step of a blank, which is the same stack with a layer of HfO₂, less this stack's.", "check_against_measurements": "This method missed its check: for six elements, differences between mean shifts were 0.32 V off, where 0.25 was allowed and predicting no change gives 0.44. That supports a large change's direction, and not its size. The other quantities are unchecked.", "limits": "There is no silicon channel, gate metal or fixed charge, and the layer was put at the interface by hand. The potentials have no explicit long-range electrostatics. PET-MAD's energies favour large dipoles more than r²SCAN's do, so it probably exaggerates differences between layers. The slab's free faces can set its gap. The melt's height is fixed by an assumed volume for each oxide, which the added thickness mostly repeats.", "note": "This is one small glass. Its step scatters from glass to glass by 0.6 to 1.2 V, depending on the layer, so only the mean of many is a prediction. A state's shares are as the DFT code divides it among the atoms, and another division would give other shares.", "zero_of_the_shifts": "The blank only adds HfO₂ to HfO₂, which should shift nothing, yet its vacuum step lies 0.26 ± 0.05 V from that of the stack with no layer, for an unknown cause. So the zero of these shifts is unsure by about that much, and those from the blank were mostly more negative than the measured ones. This layer's mean shift is negative from the blank and positive from the stack with no layer, so the calculation doesn't show which way it moves a threshold.", "threshold_shift_of_all_cells_V": {"mean": -0.189, "standard_error": 0.071, "cells": 127, "mean_from_the_stack_with_no_layer": 0.075}, "r2SCAN": {"vacuum_step_hafnia_less_silica_eV": -1.863, "slab_gap_eV": 3.774, "highest_filled_state_shares": {"O": 0.93, "Si": 0.0, "Hf": 0.04, "Ta": 0.01, "B": 0.02}, "lowest_empty_state_shares": {"O": 0.34, "Si": 0.0, "Hf": 0.08, "Ta": 0.57, "B": 0.0}, "threshold_shift_V": 0.693, "largest_force_left_eV_per_angstrom": 0.116, "dopants": {"B": {"effective_coordination_number": 2.98, "oxygen_bond_angstrom": 1.372, "share_of_its_oxygens_on_Si": 0.0, "share_of_its_oxygens_on_Hf": 0.4}, "Ta": {"effective_coordination_number": 4.91, "oxygen_bond_angstrom": 1.939, "share_of_its_oxygens_on_Si": 0.04, "share_of_its_oxygens_on_Hf": 0.77}}, "Si_O_Si_bridges": 47, "oxygens_on_one_Si": 2, "O_O_bonds": 0}, "structure_from_the_learned_potentials": {"cell_angstrom": [10.5, 10.5, 30.0], "elements": "O O O O O Si Si O O O O O O O Si O O Si O O O Si Si Si Si O O Si O O O Si O Si O O O O O O O Si O O O Si O Si O O Si Si O O Si O Si O O Si Si O O O Si O Si O O Si O Si Hf Hf Hf Hf Hf O O O O Hf O O Hf O Hf Hf Hf O O O O Hf O Hf O O O O O O O O O O O O O O O Hf Hf O Hf O Hf O O O Hf O Hf O O O O Hf O Hf O Hf Hf Hf O O O O O O O O O Hf O O O O Ta O B O O O Ta O O O O Ta Ta O O O Ta B Ta O O O", "tags": "11101111001111100001111010001011000001101101100001000001001011000110000121212121212221212211122211122221221121121221221211112211111121221221221111111111111111111111111111", "positions_angstrom": [[3.36, 8.869, 13.126], [2.18, 7.485, 10.522], [2.501, 4.888, 10.145], [6.349, 4.383, 5.976], [7.027, 8.943, 9.562], [2.912, 6.182, 11.092], [1.57, 4.285, 12.765], [4.486, 6.584, 11.264], [3.03, 7.819, 6.328], [0.044, 4.913, 8.706], [10.376, 0.239, 10.204], [7.969, 3.142, 12.347], [8.625, 9.785, 11.9], [6.431, 5.032, 11.753], [2.531, 10.022, 12.289], [4.617, 9.996, 6.496], [5.6, 1.878, 5.982], [1.66, 4.864, 8.762], [2.139, 3.711, 7.73], [2.214, 5.766, 12.482], [7.183, 7.524, 11.651], [6.522, 3.429, 11.699], [2.455, 8.786, 9.615], [7.954, 4.515, 6.24], [6.1, 6.417, 11.045], [3.749, 8.804, 8.677], [10.024, 2.492, 7.662], [2.183, 3.877, 6.109], [6.475, 2.885, 10.168], [4.959, 3.397, 8.055], [0.904, 9.947, 12.524], [9.46, 3.03, 11.713], [3.728, 3.622, 5.679], [8.817, 10.15, 6.376], [9.662, 0.844, 5.644], [1.021, 2.878, 5.514], [1.15, 9.013, 8.675], [5.238, 2.77, 12.465], [6.37, 6.41, 9.447], [2.187, 6.271, 8.167], [0.062, 4.138, 12.15], [3.807, 2.221, 11.871], [5.723, 0.973, 8.455], [9.456, 8.332, 10.025], [2.725, 9.948, 10.689], [6.803, 7.678, 8.527], [1.872, 5.429, 5.701], [10.202, 9.527, 9.158], [5.679, 7.827, 7.358], [3.368, 0.867, 12.653], [5.149, 3.364, 6.428], [10.038, 2.383, 6.034], [9.385, 9.998, 7.877], [8.171, 4.303, 7.855], [5.798, 0.552, 6.872], [4.034, 2.055, 10.256], [9.48, 3.697, 8.604], [8.848, 3.365, 5.494], [9.983, 1.618, 12.298], [4.233, 8.568, 7.163], [8.058, 8.658, 10.837], [9.28, 3.123, 10.096], [7.244, 10.468, 6.493], [8.555, 5.945, 5.723], [9.135, 7.288, 6.443], [2.566, 3.191, 12.131], [5.274, 2.322, 9.235], [8.223, 7.359, 7.802], [0.26, 7.228, 6.62], [1.817, 6.752, 6.656], [8.934, 8.699, 5.641], [10.082, 0.1, 11.803], [0.859, 1.402, 24.07], [5.099, 4.791, 20.318], [3.453, 3.152, 22.985], [10.056, 8.54, 20.363], [8.702, 6.652, 22.962], [1.401, 5.124, 19.997], [2.337, 4.901, 22.69], [3.739, 6.625, 20.894], [7.582, 4.903, 22.677], [2.391, 5.148, 15.804], [4.824, 3.156, 24.458], [7.266, 10.146, 24.495], [6.118, 1.4, 24.081], [3.634, 10.116, 20.87], [3.454, 6.654, 22.982], [4.807, 1.331, 20.274], [8.7, 10.152, 22.961], [2.01, 3.15, 24.506], [10.469, 1.743, 16.636], [8.176, 1.454, 18.879], [6.128, 10.221, 20.354], [6.119, 4.902, 24.078], [10.068, 3.152, 24.437], [0.863, 4.9, 24.072], [0.263, 2.856, 19.158], [0.629, 0.039, 20.083], [6.954, 8.407, 18.984], [4.863, 1.408, 22.5], [4.864, 8.402, 22.498], [7.267, 6.652, 24.493], [2.009, 6.652, 24.499], [3.578, 3.189, 20.854], [7.583, 8.401, 22.674], [10.11, 1.405, 22.48], [8.92, 3.242, 20.892], [10.147, 8.202, 15.796], [10.111, 8.406, 22.482], [8.885, 9.912, 17.405], [3.801, 9.933, 15.665], [6.12, 8.4, 24.077], [5.187, 8.413, 20.4], [7.267, 3.153, 24.495], [0.862, 8.403, 24.07], [5.28, 7.051, 17.093], [3.452, 10.155, 22.981], [4.823, 10.155, 24.453], [3.064, 1.423, 19.015], [2.008, 10.153, 24.502], [6.737, 2.847, 17.962], [1.483, 8.132, 20.016], [7.92, 8.927, 15.653], [1.282, 9.773, 17.494], [10.069, 6.653, 24.436], [4.823, 6.654, 24.458], [6.53, 9.839, 16.729], [2.31, 9.958, 19.163], [1.601, 6.577, 17.352], [2.617, 6.69, 19.19], [3.715, 4.887, 18.835], [9.956, 4.902, 20.336], [8.7, 3.153, 22.962], [2.31, 3.356, 19.16], [2.335, 1.404, 22.687], [10.111, 4.9, 22.484], [9.128, 10.281, 14.846], [2.338, 8.406, 22.689], [4.861, 4.907, 22.499], [8.774, 10.09, 20.794], [10.067, 10.158, 24.435], [7.582, 1.402, 22.684], [5.71, 1.067, 18.407], [9.645, 1.411, 20.274], [3.362, 6.861, 15.143], [6.09, 6.546, 20.08], [5.637, 2.59, 16.363], [8.061, 7.001, 16.686], [7.186, 10.259, 18.435], [8.356, 3.278, 16.875], [4.394, 2.806, 15.895], [10.382, 5.095, 16.004], [6.011, 3.005, 20.056], [1.677, 0.293, 15.102], [0.074, 10.44, 16.144], [9.561, 5.124, 18.372], [9.82, 7.748, 18.576], [1.562, 4.172, 14.345], [4.002, 4.101, 15.743], [10.165, 6.809, 17.029], [4.289, 8.393, 14.718], [1.745, 3.808, 17.28], [3.794, 8.421, 18.907], [3.458, 1.81, 15.602], [10.153, 3.58, 17.176], [2.983, 0.558, 15.463], [6.693, 6.661, 18.031], [6.156, 8.361, 14.552], [6.458, 4.798, 18.38], [9.159, 6.678, 20.856]]}, "structure_after_r2SCAN": {"cell_angstrom": [10.5, 10.5, 30.0], "elements": "O O O O O Si Si O O O O O O O Si O O Si O O O Si Si Si Si O O Si O O O Si O Si O O O O O O O Si O O O Si O Si O O Si Si O O Si O Si O O Si Si O O O Si O Si O O Si O Si Hf Hf Hf Hf Hf O O O O Hf O O Hf O Hf Hf Hf O O O O Hf O Hf O O O O O O O O O O O O O O O Hf Hf O Hf O Hf O O O Hf O Hf O O O O Hf O Hf O Hf Hf Hf O O O O O O O O O Hf O O O O Ta O B O O O Ta O O O O Ta Ta O O O Ta B Ta O O O", "tags": "11101111001111100001111010001011000001101101100001000001001011000110000121212121212221212211122211122221221121121221221211112211111121221221221111111111111111111111111111", "positions_angstrom": [[3.094, 8.953, 13.371], [2.14, 7.446, 10.494], [2.494, 4.862, 10.155], [6.349, 4.383, 5.976], [7.021, 8.959, 9.54], [2.881, 6.167, 11.1], [1.422, 4.381, 12.823], [4.45, 6.588, 11.263], [3.03, 7.819, 6.328], [0.044, 4.913, 8.706], [10.376, 0.264, 10.176], [7.905, 3.154, 12.349], [8.576, 9.849, 11.861], [6.41, 5.058, 11.745], [2.452, 10.039, 12.341], [4.617, 9.996, 6.496], [5.6, 1.878, 5.982], [1.66, 4.864, 8.762], [2.139, 3.711, 7.73], [2.168, 5.796, 12.493], [7.137, 7.569, 11.65], [6.45, 3.452, 11.715], [2.452, 8.763, 9.624], [7.954, 4.515, 6.24], [6.066, 6.446, 11.052], [3.749, 8.804, 8.677], [10.024, 2.492, 7.662], [2.183, 3.877, 6.109], [6.403, 2.87, 10.2], [4.959, 3.397, 8.055], [0.819, 10.009, 12.532], [9.386, 3.066, 11.688], [3.728, 3.622, 5.679], [8.817, 10.15, 6.376], [9.662, 0.844, 5.644], [1.021, 2.878, 5.514], [1.15, 9.013, 8.675], [5.145, 2.839, 12.484], [6.355, 6.427, 9.457], [2.187, 6.271, 8.167], [-0.006, 4.19, 12.05], [3.706, 2.287, 11.913], [5.723, 0.973, 8.455], [9.444, 8.352, 10.044], [2.726, 9.867, 10.759], [6.803, 7.678, 8.527], [1.872, 5.429, 5.701], [10.202, 9.527, 9.158], [5.679, 7.827, 7.358], [3.276, 0.905, 12.647], [5.149, 3.364, 6.428], [10.038, 2.383, 6.034], [9.385, 9.998, 7.877], [8.171, 4.303, 7.855], [5.798, 0.552, 6.872], [3.945, 2.122, 10.282], [9.48, 3.697, 8.604], [8.848, 3.365, 5.494], [9.93, 1.664, 12.272], [4.233, 8.568, 7.163], [8.031, 8.686, 10.829], [9.206, 3.115, 10.075], [7.244, 10.468, 6.493], [8.555, 5.945, 5.723], [9.135, 7.288, 6.443], [2.482, 3.245, 12.353], [5.216, 2.315, 9.249], [8.223, 7.359, 7.802], [0.26, 7.228, 6.62], [1.817, 6.752, 6.656], [8.934, 8.699, 5.641], [10.033, 0.153, 11.762], [-0.074, 1.838, 24.33], [4.111, 5.225, 20.594], [2.521, 3.589, 23.245], [9.11, 8.974, 20.603], [7.769, 7.089, 23.222], [0.432, 5.545, 20.278], [1.404, 5.337, 22.949], [2.799, 7.063, 21.16], [6.649, 5.34, 22.937], [1.529, 5.419, 15.99], [3.892, 3.593, 24.718], [6.334, 10.583, 24.755], [5.186, 1.837, 24.341], [2.722, 10.538, 21.128], [2.522, 7.09, 23.242], [3.899, 1.781, 20.506], [7.767, 10.588, 23.221], [1.078, 3.586, 24.766], [9.643, 2.096, 16.871], [7.227, 1.904, 19.136], [5.186, 10.65, 20.583], [5.186, 5.338, 24.338], [9.136, 3.588, 24.697], [-0.07, 5.336, 24.332], [-0.668, 3.237, 19.406], [-0.339, 0.459, 20.325], [5.95, 8.825, 19.184], [3.931, 1.845, 22.759], [3.931, 8.839, 22.758], [6.335, 7.089, 24.752], [1.077, 7.089, 24.758], [2.647, 3.625, 21.121], [6.65, 8.838, 22.934], [9.178, 1.842, 22.74], [7.987, 3.682, 21.147], [9.263, 8.587, 16.117], [9.179, 8.842, 22.742], [7.982, 10.284, 17.78], [2.97, 10.146, 15.849], [5.188, 8.836, 24.336], [4.234, 8.841, 20.64], [6.334, 3.59, 24.754], [-0.07, 8.84, 24.329], [4.345, 7.658, 17.078], [2.519, 10.592, 23.241], [3.89, 10.592, 24.713], [2.127, 1.847, 19.311], [1.076, 10.589, 24.762], [5.813, 3.287, 18.117], [0.554, 8.578, 20.351], [7.105, 9.346, 15.965], [0.42, 10.142, 17.771], [9.137, 7.09, 24.696], [3.89, 7.09, 24.718], [5.648, 10.321, 16.947], [1.374, 10.388, 19.468], [0.719, 6.938, 17.599], [1.627, 7.116, 19.471], [2.745, 5.336, 19.113], [8.986, 5.348, 20.581], [7.767, 3.589, 23.222], [1.358, 3.774, 19.427], [1.403, 1.841, 22.947], [9.178, 5.337, 22.744], [8.305, 10.679, 15.144], [1.405, 8.842, 22.948], [3.929, 5.343, 22.759], [7.82, 10.516, 21.055], [9.134, 10.594, 24.695], [6.65, 1.838, 22.943], [4.772, 1.536, 18.651], [8.678, 1.835, 20.524], [2.517, 7.065, 15.32], [5.098, 6.944, 20.203], [4.864, 2.863, 16.461], [7.163, 7.383, 17.017], [6.259, 10.692, 18.668], [7.487, 3.636, 17.096], [3.568, 3.054, 16.125], [9.601, 5.406, 16.2], [5.07, 3.498, 20.239], [0.859, 0.578, 15.324], [-0.708, 10.796, 16.362], [8.685, 5.484, 18.58], [9.022, 8.057, 18.851], [1.058, 4.457, 14.378], [3.116, 4.34, 16.173], [9.296, 7.126, 17.287], [3.66, 8.539, 15.154], [0.853, 4.155, 17.552], [2.846, 8.816, 19.158], [2.667, 2.042, 15.791], [9.281, 3.915, 17.413], [2.196, 0.785, 15.655], [5.656, 7.12, 18.165], [5.529, 8.603, 14.863], [5.46, 5.252, 18.376], [8.192, 7.111, 21.111]]}, "run_times": ["melt and quench of 2 cells with the learned potential PET-MAD, 64 runs (170 atoms): 2,229 to 7,857 s each on 4 vCPUs (AMD EPYC, Intel Xeon).", "r²SCAN relaxation, 128 runs (170 atoms): 117 to 1,176 s each on 16 vCPUs (AMD EPYC, Intel Xeon).", "HSE06 single point, 4 runs (170 atoms): 427 to 1,407 s each on 16 vCPUs (AMD EPYC, Intel Xeon)."]}